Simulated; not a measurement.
{"formula": "BaSnF4", "space_group": "P4/nmm", "property": "orbital make-up of the electronic states", "method": {"name": "r²SCAN+rVV10, with Löwdin's projections of the states", "program": "our DFT code", "known_error": "In our tests on 61 crystals, our DFT code and VASP agreed within 0.05 eV on a centre and 1 point on a share nine times in ten, but another choice of orbitals often changes a share by 10 to 60% of itself, and typically moves a centre by 0.1 eV, or by 0.3 for an early metal's d and 0.7 for a metal's p."}, "notes": ["Our DFT code projects the states on free atoms' orbitals, made orthogonal by Löwdin's method, and our own script averages over energy, so counts and shares are approximate.", "A shell's centre is the mean energy of the middle 80% of its filled states, over all its element's atoms, and its marks are the means around their 10% and 90% points. Its count includes its share of the bonds, so a formally empty shell has one too.", "What a shell has below the lowest energy that is counted, as in the 2s bands of N, O and F, is left out, so its count can be short.", "Energies are from the valence-band top, and states are counted down to −12 eV, or −17 for Ba 5p and Sn 5s. A shell may have gaps between its marks, so its centre is a mean and needn't be a level. Weight in a distant band can pull a mark far out, and the centre too.", "The shares of the highest filled and the lowest empty state are means over any states that are degenerate with them. Those within 0.3 eV can differ, since a flatter band nearby can outweigh that state.", "The rest of the states lies in shells that aren't named, such as most elements' outer s, or in no orbital, as between the atoms. Most metals' empty p shells aren't projected on, so their neighbours' counts and shares take in part of that weight.", "The empty d shell of Ba is projected on for the shares, and not for the counts.", "The d shell of Ba is wide enough to take in part of the neighbours' states, so its weight in the filled states can be too high.", "These states are calculated without spin–orbit coupling, which would split Ba 5p and Sn 5p.", "The remaining notes are on the crystal's structure and ground state.", "The gap of a halide in r²SCAN+rVV10 is typically 25 to 35% too narrow, by our tests."], "values": {"filled_shells": {"Ba 5p": {"electrons_per_atom": 5.9, "centre_eV": -10.38, "lower_mark_eV": -10.6, "upper_mark_eV": -9.1}, "Sn 5s": {"electrons_per_atom": 1.6, "centre_eV": -3.15, "lower_mark_eV": -7.5, "upper_mark_eV": -0.1}, "Sn 5p": {"electrons_per_atom": 1.0, "centre_eV": -3.24, "lower_mark_eV": -5.9, "upper_mark_eV": -0.2}, "F 2p": {"electrons_per_atom": 5.7, "centre_eV": -3.54, "lower_mark_eV": -5.6, "upper_mark_eV": -2.4}}, "shares_within_0.3_eV_of_the_valence_band_top_percent": {"Sn 5s": 52, "F 2p": 29, "Sn 5p": 16, "Ba 5d": 1, "the rest": 2}, "shares_within_0.3_eV_of_the_conduction_band_bottom_percent": {"Sn 5p": 76, "F 2p": 9, "Ba 5d": 3, "Sn 5s": 1, "the rest": 12}, "shares_of_the_highest_filled_state_percent": {"Sn 5s": 54, "F 2p": 29, "Sn 5p": 15, "the rest": 2}, "shares_of_the_lowest_empty_state_percent": {"Sn 5p": 76, "F 2p": 8, "Ba 5d": 4, "the rest": 12}}, "structure": {"origin_choice": 2, "cell": {"a": 4.307, "c": 10.823}, "sites": [["Ba", "2c", 0.25, 0.25, 0.1367], ["Sn", "2c", 0.25, 0.25, 0.6199], ["F", "2a", 0.75, 0.25, 0], ["F", "2c", 0.25, 0.25, 0.8116], ["F", "4f", 0.75, 0.25, 0.3186]], "relaxed_in": "r²SCAN+rVV10", "starting_structure": "a calculated one from the Materials Project"}, "ground_state": {"method": "r²SCAN+rVV10", "program": "our DFT code", "energy_above_hull_meV_per_atom": 0, "magnetic_order": "none"}, "notes_on_the_results": {"notes": ["The highest energy at which Ba 5p holds most of the states is −10.13 eV, and the next band begins 2.20 eV above that."]}, "run_times": {"this_property": ["Our DFT code, r²SCAN+rVV10 single point with density of states, 2 runs (12 atoms, 108 k-points, 845-point k-mesh for the density of states): 15 to 16 s each on 16 vCPUs (AMD EPYC).", "Of these, the runs added for the analysis of the shells used 4.0 vCPU-minutes.", "Of these, the runs added for the analysis of the band edges used 4.3 vCPU-minutes."]}}